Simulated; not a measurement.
{"formula": "Sc4SbS2", "space_group": "Cmcm", "property": "electron–phonon coupling and superconductivity", "method": {"name": "Harmonic phonons and their coupling to the electrons by linear response in PBEsol, with spin–orbit coupling, and then the isotropic Eliashberg equations, with an assumed μ* of 0.13, the conventional value (arXiv:cond-mat/9604124), which we take at the phonons' root mean square energy", "program": "dft", "known_error": "In our tests on 11 heavy superconductors it gave 0.4 to 3.4 times the measured transition temperatures, and typically 0.8 times."}, "notes": ["The mesh of phonons stands for a supercell 11 Å wide. The electrons' smearing of 0.4 eV, with which the phonons were calculated, can hide a weak charge-density wave. For the sums over the Fermi surface, the phonons and their coupling were interpolated onto a much denser mesh.", "A transition temperature of zero means that none was found down to 0.1 K.", "It's in PBEsol since we don't run r²SCAN's linear response with spin–orbit coupling."], "caution": "Some of these results are doubtful; see the notes after them.", "structure": {"cell": {"a": 3.814, "b": 12.123, "c": 12.359}, "sites": [["Sc", "4a", 0, 0, 0], ["Sc", "4c", 0, 0.4298, 0.25], ["Sc", "8f", 0, 0.2629, 0.6164], ["Sb", "4c", 0, 0.1079, 0.25], ["S", "8f", 0, 0.367, 0.0582]], "relaxed_in": "r²SCAN", "starting_structure": "a calculated one from the Open Quantum Materials Database"}, "values": {"electron_phonon_coupling_lambda": 0.25, "lambda_by_the_element_that_moves": {"Sc": 0.15, "Sb": 0.06, "S": 0.04}, "three_lowest_branches_share_of_lambda_percent": 27, "most_strongly_coupled_share_of_the_zone_that_gives_half_of_lambda_percent": 39, "superconducting_temperature_K": 0.0, "superconducting_temperature_at_other_mu_star_K": {"0.10": 0, "0.16": 0}, "superconducting_temperature_anisotropic_K": 0.0, "sommerfeld_coefficient_with_phonon_enhancement_mJ_per_K2_per_mol_of_formula_units": 7.5, "states_of_both_spins_at_fermi_level_per_eV_per_atom": 0.37, "plasma_energy_eV": 2.1, "root_mean_square_fermi_speed_1e6_m_per_s": 0.3, "coupling_weighted_logarithmic_mean_phonon_energy_meV": 15, "coupling_weighted_root_mean_square_phonon_energy_meV": 22, "lambda_times_mean_square_phonon_energy_meV2": 120, "phonon_energy_below_which_half_of_lambda_lies_meV": 17, "highest_phonon_energy_meV": 50}, "ground_state": {"method": "r²SCAN", "program": "dft", "energy_above_hull_meV_per_atom": 16, "magnetic_order": "none"}, "notes_on_the_results": {"notes": ["A separate calculation in r²SCAN, without spin–orbit coupling, found an imaginary harmonic phonon, of 2.4i meV. That instability is slight enough to be an error of the meshes or the functional, but it makes these values less sure.", "The values aren't for the structure given, but for the one to which it relaxes again in PBEsol without spin–orbit coupling, where its volume is 3.4% smaller.", "With an eighth of the points on the mesh for the Fermi surface, λ comes out within 1%. The full mesh's density of states is within 3% of the converged one. The phonons' own mesh wasn't refined. The phonons were calculated directly at none of the wavevectors that would double the primitive cell, so an instability there could be missed."]}, "run_times": {"this_property": ["PBEsol single point, 2 runs (14 atoms): 7 s (40 k-points) and 32 s (324 k-points) on 4 vCPUs (Intel Xeon).", "PBEsol relaxation (14 atoms, 180 k-points, 6 steps): 12 s on 16 vCPUs (Intel Xeon).", "PBEsol+SOC DFPT electron–phonon coupling with its ground state, Boltzmann resistivity and Eliashberg equations (14 atoms, 135 k-points, 5-point q-mesh, 2,560-point fine k- and q-mesh): 4.4 h on 60 vCPUs (Intel Xeon).", "Together these used 267 vCPU-hours."]}}